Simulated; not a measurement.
{"formula": "Sr2BiGaTe5", "space_group": "Cmc2_1", "property": "Bader charges", "method": {"name": "r²SCAN+rVV10, with Bader's analysis of the density", "program": "our DFT code", "known_error": "In our tests on over 100 crystals, our DFT code's and VASP's mean charges of an element differed by 0.01 e in the median, and by about 0.3 e at most, in perchlorates, where our DFT code's match a calculation with all the electrons."}, "notes": ["Sites are numbered by element in the order of the structure's list, and are given only where an element's atoms differ by 0.05 e or more.", "A Bader charge is not an oxidation state: in a salt it's usually smaller, and in an alloy it also counts how the atoms share the space.", "Our own script averages the atoms' charges, and gives any maximum of the density on a bond between two like atoms of a non-metal or metalloid to those atoms.", "The values leave out spin–orbit coupling.", "The remaining notes are on the crystal's structure and ground state.", "The ground state's two gaps alone don't show whether spin–orbit coupling has inverted the bands.", "Without spin–orbit coupling, the gap in r²SCAN+rVV10 of a compound of Pb, Bi or Po can be far wider than the real one, as it is in PbTe and Bi₂Te₃.", "With spin–orbit coupling a gap in r²SCAN+rVV10 is usually too narrow, unless the bands are inverted, so it needn't be nearer the real one than the gap without."], "structure": {"cell": {"a": 4.391, "b": 19.922, "c": 13.756}, "sites": [["Sr", "4a", 0, 0.1132, 0], ["Sr", "4a", 0, 0.1246, 0.3605], ["Bi", "4a", 0, 0.2079, 0.656], ["Ga", "4a", 0, 0.4403, 0.253], ["Te", "4a", 0, 0.0409, 0.6427], ["Te", "4a", 0, 0.2849, 1.0008], ["Te", "4a", 0, 0.3149, 0.3212], ["Te", "4a", 0, 0.3567, 0.6786], ["Te", "4a", 0, 0.4957, 0.9163]], "relaxed_in": "r²SCAN+rVV10", "starting_structure": "a calculated one from the Alexandria database"}, "values": {"mean_charges_e": {"Sr": 1.5, "Bi": 0.84, "Ga": 0.66, "Te": -0.9}, "charges_of_unlike_sites_e": {"Te1": -0.64, "Te2": -0.91, "Te3": -0.82, "Te4": -1.1, "Te5": -1.03}, "mean_basin_volumes_Å3": {"Sr": 20.8, "Bi": 26.0, "Ga": 17.8, "Te": 43.1}}, "ground_state": {"method": "r²SCAN+rVV10", "program": "our DFT code", "energy_above_hull_meV_per_atom": 14, "magnetic_order": "none"}, "run_times": {"this_property": ["Our DFT code, r²SCAN+rVV10 single point with Bader charges (18 atoms, 80 k-points): 37 s on 16 vCPUs (AMD EPYC)."]}}